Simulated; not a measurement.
{"formula": "SrGa2P2", "space_group": "P2_1/c", "property": "spin–orbit splittings at the band edges", "method": {"name": "r²SCAN with spin–orbit coupling", "program": "dft", "known_error": "In our tests on 11 semiconductors with no atom heavier than tellurium, r²SCAN's split-off energies were typically 5% under the measured ones (in Carrier and Wei, arXiv:cond-mat/0403409), while its gaps are usually too narrow, and its spin splittings have had only one test against measurement (Sakano et al., arXiv:1205.3005)."}, "notes": ["The bands, and so the gap, were made self-consistent with spin–orbit coupling, with no atom moved.", "The crystal has an inversion, which with time reversal keeps every level twofold, so no band's spins are split.", "Coordinates of k are in the reciprocal axes of the conventional cell.", "The remaining notes are on the crystal's structure and ground state.", "The gap in r²SCAN is typically 20 to 30% too narrow, by our tests."], "caution": "The crystal's structure or ground state is in some doubt; see the notes after the results.", "values": {"r²SCAN_gap_without_the_coupling_eV": 1.47, "r²SCAN_gap_with_the_coupling_eV": 1.46, "valence_top_at": "near k = (0.15, 0.23, −0.21)", "conduction_bottom_at": "near k = (0.27, 0.01, −0.04)", "valence_spin_splitting_meV": 0, "valence_spin_splitting_coefficient_α_eV_Å": 0, "conduction_spin_splitting_meV": 0, "conduction_spin_splitting_coefficient_α_eV_Å": 0}, "structure": {"cell": {"a": 7.178, "b": 9.555, "c": 7.274, "beta": 115.42}, "sites": [["Sr", "4e", 0.0742, 0.1086, 0.2752], ["Ga", "4e", 0.4341, 0.0129, 0.7612], ["Ga", "4e", 0.4412, 0.7123, 0.8675], ["P", "4e", 0.2302, 0.6759, 0.0443], ["P", "4e", 0.2834, 0.111, 0.9716]], "relaxed_in": "r²SCAN", "starting_structure": "a guess, made by putting other elements into another crystal's structure, and relaxing or resizing it with learned potentials"}, "ground_state": {"method": "r²SCAN", "program": "dft", "energy_above_hull_meV_per_atom": 35, "magnetic_order": "none"}, "notes_on_the_results": {"notes": ["Without the coupling, neither edge is a threefold level that lies clear of the other bands, so no split-off energy is given.", "The remaining notes are on the crystal's structure and ground state.", "The crystal lies 35 meV per atom above another structure of this formula, one built by analogy with a form of SrGa₂As₂, in space group P2/m."]}, "run_times": {"this_property": ["r²SCAN+SOC single point with band energies (20 atoms, 24 k-points, with a search for the band edges over many further k-points): 19 s on 16 vCPUs (Intel Xeon)."]}}